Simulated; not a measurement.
{"material": "amorphous Sn₀.₈Lu₀.₂O₁.₉ on 4H-SiC", "family": "amorphous insulators on GaN and silicon carbide", "design": {"channel": "4H-SiC", "host": "Sn", "guest": "Lu", "share": 0.2, "nitrogen": 0}, "what": "one cell of amorphous Sn₀.₈Lu₀.₂O₁.₉", "formula": "Lu8Sn32O76", "method": "Quenched from the melt with the learned potential PET-MAD, which also gave the vibrations, and relaxed with its cell in r²SCAN (our DFT code). The gap with vibrations is from one snapshot, so its difference from the gap at rest is noisy. A gap is at Γ. It passes over one filled level for every 20 anions, and up to as many empty ones that are spread over fewer than ten atoms. The optical permittivity is from r²SCAN in VASP.", "check_against_measurements": {"summary": "Barriers for holes were compared with 18 photoemission values from three groups, mostly of simple oxides on GaN. A change of insulator within one group's values was 0.63 eV off, against 1.03 eV for predicting no change, but among the metal oxides alone it was hardly better than predicting no change. Barriers for electrons failed the same check (1.6 eV off, no better than no change), and oxynitrides, the interface's own dipole and the other properties are unchecked.", "properties": {"barrier for holes": {"bar": "missed, with an error in a change of 0.63 eV, where 0.5 was allowed and predicting no change gives 1.03", "least_change_taken_as_resolved": "0.65 eV"}}, "failed": {"barrier for electrons": "an error in a change of 1.63 eV, against a bar of 0.50 and 1.60 for predicting no change"}}, "known_limit": "Against 12 measured cases on GaN and SiC, ten of this method's conduction edges were within about 0.8 eV, as often high as low. MgO's was about 3 eV too low, and that of an oxide of Al and Ti 1.5 eV too high. So a change in the barrier for electrons between insulators was no better than predicting none.", "caveats": ["By our own rule, a cell is partly crystallised if its cations' strongest Bragg peak is over half a perfect crystal's. Glassy ones have 0.15 to 0.4 of it, and some lie between.", "The hybrid's gaps of these glasses can miss those of real films by about 2 eV either way. Silica's is 9.9 eV against a measured 8.9 (Afanas'ev and Stesmans, 2000), and MgO's barriers on GaN are 2.3 eV for holes and 0.1 for electrons, against a measured 1.2 and 2.8 (Supardan and colleagues, 2019)."], "quench_ps": 14.7, "partly_crystallised": false, "density_g_cm3": 7.016, "optical_permittivity_zz": 4.075, "gap_ev": {"r2scan": 1.758, "hse06": 2.819, "dielectric_dependent_pbe0": 3.509, "dielectric_dependent_pbe0_with_vibrations": 3.15}, "cations": {"Lu": {"anions_around": 7.375, "median_bond_angstrom": 2.28}, "Sn": {"anions_around": 5.531, "median_bond_angstrom": 2.052}}, "largest_force_left_ev_angstrom": 0.049, "structure_from_learned_potential": {"lattice_angstrom": [[11.526, 0.0, 0.0], [0.0, 11.526, 0.0], [0.0, 0.0, 11.526]], "sites_fractional": [["O", 0.7022, 0.108, 0.0558], ["Sn", 0.1416, 0.1639, 0.7348], ["O", 0.3916, 0.9282, 0.113], ["Sn", 0.8869, 0.3448, 0.7807], ["Sn", 0.2575, 0.6677, 0.1253], ["O", 0.9816, 0.9948, 0.0517], ["O", 0.9795, 0.3936, 0.4763], ["Sn", 0.0305, 0.932, 0.8928], ["Lu", 0.967, 0.967, 0.5286], ["O", 0.2203, 0.4765, 0.7674], ["O", 0.5782, 0.5211, 0.6339], ["O", 0.3836, 0.0114, 0.675], ["O", 0.2147, 0.6068, 0.2826], ["O", 0.2614, 0.6817, 0.9538], ["Sn", 0.4415, 0.1624, 0.613], ["O", 0.6659, 0.8408, 0.0593], ["O", 0.5064, 0.2892, 0.5056], ["Sn", 0.7308, 0.0958, 0.7099], ["O", 0.0654, 0.5607, 0.0225], ["O", 0.2752, 0.256, 0.6504], ["O", 0.8007, 0.3238, 0.6121], ["Sn", 0.4996, 0.2489, 0.3281], ["O", 0.8581, 0.5983, 0.5259], ["Sn", 0.7903, 0.9536, 0.0516], ["O", 0.2, 0.3168, 0.4247], ["O", 0.7961, 0.2347, 0.3654], ["Sn", 0.9522, 0.5288, 0.3715], ["Lu", 0.1481, 0.7536, 0.3746], ["O", 0.604, 0.0889, 0.577], ["Sn", 0.7869, 0.8, 0.7803], ["O", 0.7903, 0.6756, 0.901], ["Lu", 0.6232, 0.5672, 0.8277], ["Sn", 0.4765, 0.4901, 0.0474], ["O", 0.8839, 0.7967, 0.1231], ["O", 0.3209, 0.4986, 0.114], ["Sn", 0.7296, 0.4178, 0.131], ["O", 0.1594, 0.0529, 0.5905], ["O", 0.2267, 0.2362, 0.8714], ["O", 0.5044, 0.626, 0.4046], ["O", 0.6052, 0.1059, 0.3269], ["Sn", 0.0983, 0.9699, 0.1786], ["O", 0.2948, 0.8816, 0.3629], ["Sn", 0.6581, 0.5992, 0.3219], ["O", 0.0388, 0.4476, 0.2411], ["Sn", 0.6343, 0.9707, 0.4435], ["O", 0.5151, 0.9078, 0.3188], ["Sn", 0.9127, 0.6637, 0.0189], ["Sn", 0.2875, 0.2136, 0.0441], ["O", 0.847, 0.9279, 0.8881], ["O", 0.2029, 0.0508, 0.0481], ["O", 0.419, 0.7106, 0.1796], ["O", 0.8033, 0.9268, 0.441], ["Sn", 0.8588, 0.8321, 0.2966], ["Sn", 0.3297, 0.9674, 0.9509], ["O", 0.4865, 0.2596, 0.756], ["O", 0.8053, 0.5168, 0.2718], ["O", 0.3331, 0.4886, 0.5704], ["O", 0.3725, 0.1184, 0.4309], ["O", 0.0133, 0.0653, 0.7887], ["Sn", 0.4312, 0.7819, 0.4173], ["O", 0.8567, 0.5013, 0.0465], ["O", 0.1772, 0.6976, 0.7139], ["O", 0.0306, 0.2889, 0.676], ["O", 0.6324, 0.7324, 0.7522], ["O", 0.1638, 0.3077, 0.1207], ["O", 0.3933, 0.1768, 0.2008], ["O", 0.1581, 0.8081, 0.171], ["O", 0.017, 0.9147, 0.3267], ["O", 0.3937, 0.7725, 0.7163], ["Sn", 0.9016, 0.2415, 0.4942], ["Sn", 0.4839, 0.4653, 0.4893], ["Sn", 0.0016, 0.3888, 0.0783], ["O", 0.7648, 0.2247, 0.823], ["O", 0.6248, 0.4073, 0.9812], ["O", 0.303, 0.725, 0.5187], ["O", 0.6561, 0.4611, 0.432], ["O", 0.9942, 0.3387, 0.9135], ["O", 0.603, 0.0552, 0.8196], ["Lu", 0.1464, 0.4157, 0.5791], ["Sn", 0.1925, 0.1462, 0.4381], ["Sn", 0.7417, 0.4844, 0.5887], ["Sn", 0.7484, 0.1618, 0.2207], ["O", 0.4344, 0.5125, 0.8089], ["O", 0.4197, 0.4036, 0.3304], ["O", 0.8656, 0.1064, 0.6021], ["O", 0.0944, 0.5818, 0.4902], ["O", 0.623, 0.291, 0.2016], ["O", 0.4605, 0.8684, 0.9072], ["O", 0.8112, 0.9937, 0.2208], ["O", 0.025, 0.7574, 0.9128], ["O", 0.5317, 0.6375, 0.9775], ["O", 0.0061, 0.55, 0.7429], ["O", 0.853, 0.291, 0.1324], ["Sn", 0.508, 0.7933, 0.0577], ["Lu", 0.5338, 0.8946, 0.7261], ["Lu", 0.2494, 0.873, 0.6463], ["Sn", 0.3751, 0.0079, 0.2681], ["O", 0.0879, 0.8231, 0.5403], ["O", 0.4113, 0.1183, 0.9609], ["O", 0.7022, 0.7605, 0.3159], ["O", 0.9654, 0.6973, 0.3356], ["O", 0.4064, 0.3374, 0.9773], ["O", 0.2017, 0.9317, 0.8353], ["O", 0.929, 0.8094, 0.6845], ["Sn", 0.1301, 0.6086, 0.8623], ["Lu", 0.582, 0.2016, 0.9272], ["O", 0.0191, 0.1292, 0.4317], ["O", 0.777, 0.4804, 0.7631], ["Lu", 0.2315, 0.4223, 0.2672], ["Sn", 0.3408, 0.616, 0.6893], ["Sn", 0.0132, 0.6736, 0.6174], ["Sn", 0.3478, 0.3557, 0.8036], ["O", 0.5395, 0.8557, 0.5338], ["O", 0.7258, 0.9254, 0.6767], ["O", 0.2012, 0.072, 0.2772], ["O", 0.5978, 0.5271, 0.1764]]}, "structure_after_r2scan": {"lattice_angstrom": [[11.522, -0.04, -0.222], [-0.04, 11.549, -0.238], [-0.222, -0.238, 11.417]], "sites_fractional": [["O", 0.7068, 0.1098, 0.0521], ["Sn", 0.1384, 0.1582, 0.7283], ["O", 0.3854, 0.9248, 0.1095], ["Sn", 0.887, 0.3398, 0.7798], ["Sn", 0.2612, 0.6682, 0.1218], ["O", 0.9857, 0.9897, 0.0393], ["O", 0.9727, 0.4021, 0.485], ["Sn", 0.025, 0.9205, 0.873], ["Lu", 0.9734, 0.9779, 0.5133], ["O", 0.225, 0.4706, 0.7829], ["O", 0.5828, 0.5135, 0.6517], ["O", 0.3836, 0.0077, 0.6742], ["O", 0.2175, 0.6119, 0.2773], ["O", 0.2708, 0.6715, 0.944], ["Sn", 0.4405, 0.1569, 0.6083], ["O", 0.664, 0.8617, 0.0817], ["O", 0.5032, 0.2915, 0.5102], ["Sn", 0.7365, 0.0847, 0.7085], ["O", 0.0701, 0.5592, 0.0252], ["O", 0.272, 0.2547, 0.6507], ["O", 0.7966, 0.3265, 0.6136], ["Sn", 0.5115, 0.258, 0.3295], ["O", 0.8529, 0.6101, 0.5373], ["Sn", 0.7966, 0.9583, 0.0476], ["O", 0.1992, 0.3266, 0.4265], ["O", 0.7994, 0.2556, 0.36], ["Sn", 0.9498, 0.5286, 0.3721], ["Lu", 0.1416, 0.7562, 0.3682], ["O", 0.6033, 0.0872, 0.5772], ["Sn", 0.786, 0.7953, 0.7748], ["O", 0.794, 0.6819, 0.9053], ["Lu", 0.6367, 0.5664, 0.8416], ["Sn", 0.4758, 0.4913, 0.0374], ["O", 0.8821, 0.8023, 0.1203], ["O", 0.3246, 0.503, 0.1104], ["Sn", 0.7297, 0.4182, 0.1326], ["O", 0.1582, 0.0522, 0.5793], ["O", 0.2249, 0.2274, 0.8712], ["O", 0.5007, 0.6276, 0.4138], ["O", 0.6128, 0.1125, 0.3312], ["Sn", 0.0981, 0.9637, 0.1728], ["O", 0.2856, 0.8865, 0.3379], ["Sn", 0.6488, 0.5962, 0.3291], ["O", 0.0404, 0.4483, 0.2453], ["Sn", 0.631, 0.9695, 0.4404], ["O", 0.5106, 0.9169, 0.311], ["Sn", 0.9199, 0.6641, 0.0248], ["Sn", 0.2875, 0.2084, 0.0464], ["O", 0.8393, 0.9311, 0.8809], ["O", 0.206, 0.0476, 0.0457], ["O", 0.4222, 0.7187, 0.1917], ["O", 0.8003, 0.9275, 0.4337], ["Sn", 0.8505, 0.8313, 0.2908], ["Sn", 0.3299, 0.9629, 0.9445], ["O", 0.4852, 0.2518, 0.7589], ["O", 0.7962, 0.5117, 0.282], ["O", 0.3357, 0.5005, 0.5911], ["O", 0.3654, 0.1159, 0.4362], ["O", 0.0111, 0.0576, 0.7756], ["Sn", 0.4222, 0.782, 0.393], ["O", 0.8585, 0.5067, 0.0566], ["O", 0.18, 0.6906, 0.7159], ["O", 0.0284, 0.2845, 0.6723], ["O", 0.6314, 0.7276, 0.7528], ["O", 0.1676, 0.3104, 0.1193], ["O", 0.3938, 0.1795, 0.2067], ["O", 0.1471, 0.7986, 0.1557], ["O", 0.0179, 0.9134, 0.3226], ["O", 0.3963, 0.762, 0.7061], ["Sn", 0.8999, 0.2471, 0.4975], ["Sn", 0.4799, 0.4709, 0.5034], ["Sn", 0.001, 0.3879, 0.0806], ["O", 0.7701, 0.2194, 0.8213], ["O", 0.6283, 0.4082, 0.9775], ["O", 0.2921, 0.745, 0.4945], ["O", 0.6505, 0.4642, 0.442], ["O", 0.9988, 0.3411, 0.9129], ["O", 0.6103, 0.0474, 0.8173], ["Lu", 0.1447, 0.4237, 0.5861], ["Sn", 0.1905, 0.1563, 0.4348], ["Sn", 0.7452, 0.4891, 0.5972], ["Sn", 0.7507, 0.164, 0.2207], ["O", 0.4431, 0.4994, 0.837], ["O", 0.4205, 0.4066, 0.337], ["O", 0.8593, 0.1063, 0.5913], ["O", 0.0921, 0.585, 0.4852], ["O", 0.6228, 0.2894, 0.1961], ["O", 0.4624, 0.8632, 0.9063], ["O", 0.8261, 0.0043, 0.2191], ["O", 0.0319, 0.7525, 0.9235], ["O", 0.5403, 0.644, 0.9898], ["O", 0.0134, 0.5411, 0.7291], ["O", 0.8539, 0.2934, 0.1283], ["Sn", 0.5105, 0.8013, 0.0663], ["Lu", 0.5336, 0.889, 0.7191], ["Lu", 0.2515, 0.8647, 0.6369], ["Sn", 0.3691, 0.0151, 0.2655], ["O", 0.0753, 0.8228, 0.5423], ["O", 0.413, 0.1132, 0.9612], ["O", 0.6947, 0.7549, 0.3081], ["O", 0.9552, 0.6955, 0.3298], ["O", 0.4076, 0.3288, 0.9843], ["O", 0.1982, 0.9233, 0.8279], ["O", 0.9453, 0.8068, 0.7163], ["Sn", 0.1231, 0.6047, 0.8631], ["Lu", 0.5833, 0.196, 0.9271], ["O", 0.0167, 0.1403, 0.427], ["O", 0.7892, 0.4832, 0.7735], ["Lu", 0.2358, 0.428, 0.2677], ["Sn", 0.3441, 0.6092, 0.7366], ["Sn", 0.0145, 0.676, 0.6173], ["Sn", 0.3466, 0.342, 0.8094], ["O", 0.5328, 0.8559, 0.5221], ["O", 0.728, 0.9146, 0.6642], ["O", 0.1935, 0.0819, 0.2707], ["O", 0.5911, 0.5182, 0.1798]]}, "run_times": ["r²SCAN and HSE06 on the channel's crystal in our DFT code (8 atoms): 8 s on 16 vCPUs (Intel Xeon).", "melt, quench and vibrations of the glass with PET-MAD, 6 runs (116 atoms): 1,547 to 3,059 s each on 4 vCPUs (AMD EPYC).", "r²SCAN relaxation of the glass in our DFT code, 6 runs (116 atoms): 256 to 1,118 s each on 16 vCPUs (AMD EPYC, Intel Xeon).", "levels of the glass in our DFT code, once with HSE06 and twice with dielectric-dependent PBE0, 6 runs (116 atoms): 497 to 1,240 s each on 16 vCPUs (AMD EPYC, Intel Xeon).", "melt and quench of the insulator on the channel with PET-MAD, 10 runs (267 atoms): 672 to 1,689 s each on 16 vCPUs (AMD EPYC, Intel Xeon).", "r²SCAN relaxation of the stack in our DFT code, 10 runs (363 atoms): 259 to 654 s each on 16 vCPUs (AMD EPYC, Intel Xeon)."]}